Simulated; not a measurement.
{"material": "amorphous SiO₂/largely crystalline HfO₂ with an oxide layer of 75% Ge and 25% Ta", "family": "dipole layers between amorphous silica and largely crystalline hafnia", "design": {"dopant": "Ta", "codopant": "Ge", "share": 75}, "added_cations_1e14_per_cm2": {"Ge": 5.44, "Ta": 1.81}, "method": "Learned potentials made this structure. NEP89 quenched the two films, and PET-MAD relaxed them, and then, with every mass set to 25 u, melted the middle of the stack at 5000 K, held it at 3200 K for 4.5 ps, cooled it to 1400 K in 9 ps and then to 100 K, and relaxed it. r²SCAN at 500 eV (PAW, Γ point, dipole correction) then relaxed it for up to 12 steps, towards 0.12 eV/Å. Atoms tagged 0 stayed where the potentials put them, and those tagged 2 moved as one body. The undoped stacks' and crystalline oxides' values were calculated beforehand in the DFT code, with the same PAW files. A threshold shift is the vacuum step of a blank, which is the same stack with a layer of HfO₂, less this stack's.", "check_against_measurements": "This method missed its check: for six elements, differences between mean shifts were 0.32 V off, where 0.25 was allowed and predicting no change gives 0.44. That supports a large change's direction, and not its size. The other quantities are unchecked. No measured shift was compared for Ge.", "limits": "There is no silicon channel, gate metal or fixed charge, and the layer was put at the interface by hand. The potentials have no explicit long-range electrostatics. PET-MAD's energies favour large dipoles more than r²SCAN's do, so it probably exaggerates differences between layers. The slab's free faces can set its gap. The melt's height is fixed by an assumed volume for each oxide, which the added thickness mostly repeats.", "note": "This is one small glass. Its step scatters from glass to glass by 0.6 to 1.2 V, depending on the layer, so only the mean of many is a prediction. A state's shares are as the DFT code divides it among the atoms, and another division would give other shares.", "zero_of_the_shifts": "The blank only adds HfO₂ to HfO₂, which should shift nothing, yet its vacuum step lies 0.26 ± 0.05 V from that of the stack with no layer, for an unknown cause. So the zero of these shifts is unsure by about that much, and those from the blank were mostly more negative than the measured ones. This layer's mean shift is negative from the blank and positive from the stack with no layer, so the calculation doesn't show which way it moves a threshold.", "threshold_shift_of_all_cells_V": {"mean": -0.209, "standard_error": 0.072, "cells": 126, "mean_from_the_stack_with_no_layer": 0.06}, "r2SCAN": {"vacuum_step_hafnia_less_silica_eV": 0.208, "slab_gap_eV": 2.719, "highest_filled_state_shares": {"O": 0.96, "Si": 0.0, "Hf": 0.04, "Ge": 0.0, "Ta": 0.0}, "lowest_empty_state_shares": {"O": 0.57, "Si": 0.03, "Hf": 0.1, "Ge": 0.28, "Ta": 0.02}, "threshold_shift_V": -1.206, "largest_force_left_eV_per_angstrom": 0.115, "dopants": {"Ge": {"effective_coordination_number": 3.76, "oxygen_bond_angstrom": 1.746, "share_of_its_oxygens_on_Si": 0.26, "share_of_its_oxygens_on_Hf": 0.68}, "Ta": {"effective_coordination_number": 4.72, "oxygen_bond_angstrom": 1.934, "share_of_its_oxygens_on_Si": 0.3, "share_of_its_oxygens_on_Hf": 0.7}}, "Si_O_Si_bridges": 42, "oxygens_on_one_Si": 12, "O_O_bonds": 0}, "structure_from_the_learned_potentials": {"cell_angstrom": [10.5, 10.5, 30.0], "elements": "O O Si Si Si Si O Si O O O Si O O O O O O O O Si Si Si Si O O O O O O O Si O O O O O O Si O Si O O O Si Si Si Si O O Si Si Si O O O Si O O O O O O Si Si Si O O O O O O Hf O O O Hf O Hf O O Hf Hf O Hf O O O O Hf O Hf Hf O O O O O O O O O O O O O O O O Hf O O Hf Hf O Hf O O O O Hf Hf Hf O Hf Hf Hf Hf O O O O O O Hf O O O O Hf Hf O O Hf O O Ge O Ge O Ge O Ge O O O O Ge Ge O O O O O O O Ta O Ta", "tags": "0100001111100111010100100100001000100110110110111110111110110001001100001121112222212221222111221122212121111112122221121212122112112221121121211111111111111111111111111", "positions_angstrom": [[1.488, 1.186, 7.17], [3.957, 1.591, 10.149], [5.208, 3.607, 6.514], [2.001, 6.512, 8.735], [0.108, 1.765, 7.864], [2.524, 10.424, 6.944], [0.304, 6.165, 11.8], [7.245, 0.246, 12.126], [4.757, 3.493, 11.967], [4.105, 0.936, 12.618], [6.355, 1.39, 11.359], [10.142, 4.735, 8.164], [2.964, 9.984, 8.462], [8.125, 7.391, 12.845], [4.487, 9.645, 10.592], [8.084, 5.195, 18.055], [0.076, 7.246, 5.37], [1.556, 10.205, 14.071], [6.92, 10.474, 6.382], [5.988, 5.781, 16.614], [5.449, 0.636, 6.716], [6.545, 5.991, 6.655], [4.499, 5.102, 11.746], [3.738, 6.014, 6.379], [5.057, 3.62, 8.13], [6.699, 3.768, 10.032], [7.717, 6.801, 5.899], [5.443, 2.107, 6.037], [2.614, 6.814, 5.546], [1.752, 9.341, 6.012], [1.963, 7.255, 10.156], [5.653, 4.68, 9.193], [9.348, 0.839, 7.355], [1.266, 7.563, 7.738], [7.237, 7.57, 10.462], [9.539, 5.99, 7.343], [3.376, 6.123, 7.964], [3.576, 8.872, 12.971], [8.199, 4.046, 10.564], [9.103, 8.836, 6.485], [4.581, 9.819, 12.203], [0.232, 1.721, 9.475], [10.342, 3.314, 7.384], [0.181, 1.06, 12.03], [7.224, 6.602, 11.81], [9.23, 7.217, 6.299], [4.852, 1.992, 11.444], [6.368, 7.427, 16.453], [4.507, 5.282, 10.137], [9.1, 4.505, 9.338], [0.002, 2.267, 10.982], [4.172, 0.146, 9.341], [2.006, 8.824, 13.356], [8.046, 5.221, 11.623], [9.822, 8.096, 10.151], [1.038, 8.729, 12.055], [0.598, 7.565, 11.017], [7.96, 9.428, 8.579], [1.09, 3.459, 11.246], [8.22, 9.985, 11.1], [6.523, 4.466, 6.088], [3.907, 4.44, 5.951], [3.986, 0.092, 6.196], [8.302, 8.747, 10.036], [1.427, 7.761, 6.122], [8.323, 10.082, 7.153], [1.864, 7.486, 14.22], [3.018, 5.418, 12.322], [5.176, 6.732, 6.188], [1.083, 5.178, 8.775], [6.45, 5.825, 8.306], [5.37, 0.556, 8.336], [7.598, 0.957, 20.302], [1.544, 2.621, 16.301], [7.455, 4.239, 22.808], [9.526, 9.194, 14.254], [0.279, 6.918, 20.448], [0.415, 3.162, 20.127], [7.455, 8.02, 24.186], [0.46, 6.773, 22.605], [3.955, 4.245, 22.817], [5.706, 5.356, 23.091], [3.953, 8.023, 24.192], [7.242, 3.036, 16.311], [5.705, 0.111, 23.099], [0.455, 4.244, 22.817], [9.205, 1.474, 24.579], [8.249, 5.44, 15.104], [2.204, 1.479, 24.587], [3.955, 2.775, 24.21], [5.705, 1.476, 24.577], [2.038, 4.48, 19.579], [5.464, 10.042, 17.731], [5.116, 8.004, 17.289], [2.205, 9.171, 24.623], [2.205, 3.923, 24.63], [1.718, 8.131, 19.671], [2.49, 7.553, 16.984], [9.201, 3.919, 24.628], [0.458, 9.498, 22.807], [3.947, 1.526, 22.624], [9.493, 8.155, 19.569], [2.204, 6.729, 24.57], [6.516, 7.715, 14.903], [7.454, 1.521, 22.622], [6.25, 0.042, 16.064], [9.625, 0.703, 18.834], [4.96, 1.323, 18.574], [3.218, 2.792, 19.67], [7.484, 1.36, 15.334], [7.919, 2.786, 19.88], [3.943, 6.774, 22.606], [9.035, 9.239, 18.048], [0.457, 8.021, 24.192], [5.707, 9.167, 24.618], [2.205, 0.117, 23.104], [7.455, 9.494, 22.8], [7.838, 7.93, 16.961], [3.546, 5.649, 18.914], [3.953, 9.498, 22.807], [9.208, 4.247, 19.363], [0.455, 2.774, 24.211], [3.95, 1.159, 20.492], [9.206, 6.724, 24.559], [0.458, 1.229, 20.36], [9.205, 5.355, 23.091], [2.205, 5.361, 23.096], [3.945, 5.776, 17.122], [5.728, 0.395, 20.965], [5.708, 3.921, 24.629], [3.736, 0.944, 15.85], [2.206, 0.325, 20.917], [5.703, 6.727, 24.557], [0.457, 1.526, 22.624], [7.455, 2.772, 24.207], [1.962, 5.59, 21.068], [9.279, 0.275, 21.083], [9.204, 9.164, 24.617], [9.727, 3.076, 17.573], [8.522, 7.423, 14.754], [9.206, 0.111, 23.1], [9.306, 5.489, 20.928], [7.453, 6.768, 22.603], [3.256, 1.98, 17.549], [7.174, 10.012, 18.808], [5.686, 6.111, 12.242], [1.908, 3.787, 15.083], [0.788, 4.369, 13.873], [2.006, 8.896, 18.172], [6.105, 9.701, 12.687], [1.343, 4.846, 12.274], [0.464, 5.52, 18.88], [4.261, 1.772, 14.435], [8.96, 2.769, 11.196], [0.558, 9.523, 17.361], [1.447, 1.373, 18.371], [10.074, 1.617, 15.008], [7.564, 4.713, 16.497], [1.32, 6.97, 15.784], [2.213, 5.378, 15.887], [8.163, 0.802, 13.355], [3.379, 10.0, 18.277], [3.218, 3.142, 14.116], [10.177, 7.084, 16.02], [8.809, 0.362, 16.604], [3.87, 3.778, 16.987], [10.24, 0.296, 13.727], [5.91, 2.024, 14.173], [10.396, 1.491, 17.11]]}, "structure_after_r2SCAN": {"cell_angstrom": [10.5, 10.5, 30.0], "elements": "O O Si Si Si Si O Si O O O Si O O O O O O O O Si Si Si Si O O O O O O O Si O O O O O O Si O Si O O O Si Si Si Si O O Si Si Si O O O Si O O O O O O Si Si Si O O O O O O Hf O O O Hf O Hf O O Hf Hf O Hf O O O O Hf O Hf Hf O O O O O O O O O O O O O O O O Hf O O Hf Hf O Hf O O O O Hf Hf Hf O Hf Hf Hf Hf O O O O O O Hf O O O O Hf Hf O O Hf O O Ge O Ge O Ge O Ge O O O O Ge Ge O O O O O O O Ta O Ta", "tags": "0100001111100111010100100100001000100110110110111110111110110001001100001121112222212221222111221122212121111112122221121212122112112221121121211111111111111111111111111", "positions_angstrom": [[1.488, 1.186, 7.17], [3.956, 1.589, 10.15], [5.208, 3.607, 6.514], [2.001, 6.512, 8.735], [0.108, 1.765, 7.864], [2.524, 10.424, 6.944], [0.284, 6.136, 11.792], [7.193, 0.256, 12.204], [4.706, 3.488, 11.992], [4.041, 0.929, 12.632], [6.316, 1.416, 11.449], [10.142, 4.735, 8.164], [2.964, 9.984, 8.462], [8.021, 7.368, 12.991], [4.48, 9.652, 10.598], [7.926, 5.193, 18.267], [0.076, 7.246, 5.37], [1.504, 10.22, 14.105], [6.92, 10.474, 6.382], [5.895, 5.831, 16.818], [5.449, 0.636, 6.716], [6.545, 5.991, 6.655], [4.466, 5.094, 11.754], [3.738, 6.014, 6.379], [5.057, 3.62, 8.13], [6.703, 3.782, 10.033], [7.717, 6.801, 5.899], [5.443, 2.107, 6.037], [2.614, 6.814, 5.546], [1.752, 9.341, 6.012], [1.932, 7.263, 10.153], [5.653, 4.68, 9.193], [9.348, 0.839, 7.355], [1.266, 7.563, 7.738], [7.222, 7.613, 10.537], [9.539, 5.99, 7.343], [3.376, 6.123, 7.964], [3.524, 8.87, 12.965], [8.196, 4.076, 10.574], [9.103, 8.836, 6.485], [4.53, 9.834, 12.219], [0.204, 1.721, 9.49], [10.342, 3.314, 7.384], [0.088, 1.056, 12.102], [7.189, 6.619, 11.871], [9.23, 7.217, 6.299], [4.794, 1.977, 11.497], [6.316, 7.478, 16.709], [4.502, 5.27, 10.141], [9.106, 4.52, 9.344], [-0.034, 2.244, 11.021], [4.172, 0.146, 9.341], [1.968, 8.836, 13.407], [8.036, 5.264, 11.617], [9.796, 8.121, 10.196], [1.0, 8.685, 12.112], [0.576, 7.553, 11.041], [7.96, 9.428, 8.579], [1.066, 3.423, 11.306], [8.165, 10.026, 11.134], [6.523, 4.466, 6.088], [3.907, 4.44, 5.951], [3.986, 0.092, 6.196], [8.279, 8.783, 10.076], [1.427, 7.761, 6.122], [8.323, 10.082, 7.153], [1.871, 7.53, 14.322], [2.98, 5.416, 12.316], [5.176, 6.732, 6.188], [1.083, 5.178, 8.775], [6.45, 5.825, 8.306], [5.37, 0.556, 8.336], [7.424, 1.07, 20.631], [1.402, 2.722, 16.466], [7.292, 4.391, 23.12], [9.457, 9.22, 14.41], [0.12, 7.032, 20.748], [0.258, 3.264, 20.366], [7.293, 8.172, 24.499], [0.297, 6.925, 22.918], [3.792, 4.397, 23.13], [5.543, 5.508, 23.404], [3.791, 8.175, 24.505], [7.142, 3.056, 16.41], [5.543, 0.264, 23.412], [0.292, 4.396, 23.13], [9.042, 1.626, 24.892], [8.105, 5.478, 15.294], [2.041, 1.631, 24.899], [3.792, 2.927, 24.523], [5.543, 1.628, 24.89], [1.874, 4.623, 19.845], [5.313, 10.073, 18.031], [5.08, 8.045, 17.573], [2.043, 9.323, 24.936], [2.042, 4.076, 24.943], [1.587, 8.162, 19.866], [2.367, 7.55, 17.14], [9.039, 4.071, 24.941], [0.295, 9.65, 23.12], [3.785, 1.678, 22.936], [9.354, 8.309, 19.887], [2.041, 6.881, 24.883], [6.444, 7.802, 15.153], [7.291, 1.673, 22.934], [6.102, 0.13, 16.373], [9.538, 0.779, 19.069], [4.729, 1.346, 18.87], [3.053, 2.938, 19.89], [7.358, 1.34, 15.51], [7.771, 2.881, 20.154], [3.78, 6.926, 22.919], [8.89, 9.345, 18.34], [0.294, 8.173, 24.504], [5.544, 9.319, 24.931], [2.042, 0.269, 23.417], [7.292, 9.646, 23.113], [7.802, 7.965, 17.197], [3.403, 5.697, 19.096], [3.791, 9.65, 23.12], [9.059, 4.349, 19.642], [0.292, 2.926, 24.524], [3.793, 1.377, 20.833], [9.044, 6.876, 24.872], [0.307, 1.338, 20.622], [9.042, 5.507, 23.404], [2.042, 5.513, 23.408], [3.85, 5.801, 17.314], [5.553, 0.559, 21.279], [5.546, 4.073, 24.942], [3.582, 1.037, 16.031], [2.07, 0.487, 21.198], [5.541, 6.879, 24.87], [0.294, 1.678, 22.937], [7.292, 2.924, 24.52], [1.81, 5.704, 21.354], [9.131, 0.434, 21.37], [9.041, 9.316, 24.929], [9.585, 3.153, 17.803], [8.42, 7.438, 14.907], [9.044, 0.263, 23.413], [9.144, 5.607, 21.197], [7.291, 6.92, 22.916], [3.123, 2.046, 17.773], [7.032, 10.13, 19.11], [5.654, 6.096, 12.26], [1.82, 3.815, 15.196], [0.746, 4.401, 13.933], [1.852, 8.886, 18.337], [6.05, 9.692, 12.719], [1.314, 4.824, 12.321], [0.288, 5.635, 19.157], [4.147, 1.796, 14.607], [8.937, 2.793, 11.208], [0.375, 9.5, 17.58], [1.315, 1.464, 18.575], [10.022, 1.588, 15.163], [7.442, 4.733, 16.689], [1.283, 6.983, 15.857], [2.194, 5.405, 15.952], [8.073, 0.78, 13.475], [3.208, 9.985, 18.339], [3.117, 3.148, 14.208], [10.13, 6.99, 16.014], [8.681, 0.46, 16.832], [3.783, 3.811, 17.16], [10.167, 0.313, 13.847], [5.793, 1.963, 14.298], [10.265, 1.586, 17.325]]}, "run_times": ["melt and quench of 2 cells with the learned potential PET-MAD, 64 runs (169 atoms): 2,138 to 6,758 s each on 4 vCPUs (AMD EPYC, Intel Xeon).", "r²SCAN relaxation, 127 runs (169 atoms): 109 to 902 s each on 16 vCPUs (AMD EPYC, Intel Xeon).", "HSE06 single point, 4 runs (169 atoms): 449 to 876 s each on 16 vCPUs (AMD EPYC, Intel Xeon)."]}